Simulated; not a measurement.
{"formula": "YAl3C3", "space_group": "P6_3/mmc", "property": "surface energy and band edges", "of": {"face": "(0 0 0 1)", "termination": "half a plane of Y, with C at 1.62 Å beneath it as cut"}, "method": {"name": "r²SCAN on a slab, with HSE06 for the band edges that are marked so", "program": "dft", "known_error": "In our tests on ten faces, ionisation energies were on average 0.4 eV off in HSE06 and 0.8 in r²SCAN, and up to 1.1 and 1.7 too low (MgO), and seven faces' affinities 0.3 and 0.4 eV off on average, and up to 0.9 and 1.2; the surface energy is untested."}, "notes": ["Those differ slightly, which adds to the error of any difference between the runs, and can by itself fail a check.", "The band edges given are the crystal's own.", "The surface stress is rough: in our test on one face of a metal, it went from 0.8 to 1.9 N/m with the mesh and the thickness.", "The cut leaves half of one plane on each side, and a face that ends in a whole plane can have very different values.", "The cut breaks 29.6 Y–C (2.55 Å) bonds per nm², for the two new faces together.", "The slab is bare and stoichiometric. A learned potential (PET-OMat) chose its cut and starting positions, from which r²SCAN relaxed it, with its middle held. A reconstruction may have been missed.", "The remaining notes are on the crystal's structure and ground state.", "In an intermetallic compound, boride, carbide or silicide of a transition metal, the gap in r²SCAN can be too wide as well as too narrow."], "caution": "Some of these results are doubtful; see the notes after them.", "structure": {"cell": {"a": 3.421, "c": 17.275}, "sites": [["Y", "2a", 0, 0, 0], ["Al", "2c", "1/3", "2/3", 0.25], ["Al", "4f", "1/3", "2/3", 0.6342], ["C", "2d", "1/3", "2/3", 0.75], ["C", "4f", "1/3", "2/3", 0.0935]], "relaxed_in": "r²SCAN", "starting_structure": "a calculated one from the Materials Project", "slab": {"atoms": 56, "thickness_A": 34.6, "surface_cell": {"a": 3.42, "b": 5.92, "gamma": 90.0}}}, "values": {"surface_energy_J_per_m2": 2.4, "ionisation_energy_eV": 2.11, "electron_affinity_eV": 1.89, "ionisation_energy_hse06_eV": 1.92, "electron_affinity_hse06_eV": 1.32, "work_function_eV": 2.34, "gap_at_face_eV": 0.0, "tensile_surface_stress_averaged_over_directions_N_per_m": 0.5, "outer_atoms_move_out_from_slab_middle_A": {"Y": -0.38}}, "ground_state": {"method": "r²SCAN", "program": "dft", "energy_above_hull_meV_per_atom": 0, "magnetic_order": "none"}, "notes_on_the_results": {"notes": ["The face has states of its own at the Fermi level. Moments or a larger reconstruction could open a gap and lower the energy.", "In the slab's middle the Fermi level lies 0.2 eV under the crystal's gap. In a thick crystal, charge would pass between the face and the inside and bend the bands, so the ionisation energy and the affinity may be too low by about as much.", "HSE06 was run on a mesh that is coarse for a slab with no gap, so its band edges are less sure.", "HSE06 changes the step in potential across the face by 0.6 eV, far more than usual, so its band edges are less sure.", "Another cut of this face, which the learned potential puts about as low or lower, wasn't calculated to the end or failed a check."]}, "run_times": {"this_property": ["The learned potential PET-OMat, first guess at the structure, which DFT may not use (14 atoms): 12 s on 4 vCPUs (AMD EPYC).", "The learned potential PET-OMat, screening and relaxations of candidate slabs, 4 runs: from 3.9 min (at most 128 atoms, 1 face) to 11 min (at most 128 atoms, 13 faces) on 16 vCPUs (AMD EPYC), summing to 25 min.", "r²SCAN single point, 5 runs: from 6 s (14 atoms, 162 k-points) to 36 s (28 atoms, 81 k-points, cell with vacuum) on 4 vCPUs (AMD EPYC), summing to 1.7 min.", "r²SCAN single point, 12 runs: from 7 s (14 atoms, 1,024 k-points) to 3.5 min (168 atoms, 32 k-points, cell with vacuum) on 16 vCPUs (AMD EPYC), summing to 14 min.", "r²SCAN relaxation in a fixed cell, 8 runs (cell with vacuum): from 13 s (28 atoms, 28 k-points, 6 steps) to 4.6 min (168 atoms, 18 k-points, 9 steps) on 16 vCPUs (AMD EPYC), summing to 12 min.", "r²SCAN single point with band energies (84 atoms, 18 k-points, bands at 23 k-points, cell with vacuum): 62 s on 16 vCPUs (AMD EPYC).", "r²SCAN single point with band energies, 2 runs (14 atoms, bands at 1 k-point): 6 s (128 k-points) and 6 s (162 k-points) on 4 vCPUs (AMD EPYC).", "HSE06 single point (14 atoms, 128 k-points): 18 s on 16 vCPUs (AMD EPYC).", "HSE06 single point, 2 runs (cell with vacuum): 4.9 min (28 atoms, 24 k-points) and 6.3 min (56 atoms, 5 k-points) on 16 vCPUs (AMD EPYC).", "HSE06 single point (112 atoms, 6 k-points, cell with vacuum): 2.6 h on 32 vCPUs (AMD EPYC).", "r²SCAN single point, 2 runs (160 k-points, cell with vacuum): 32 s (28 atoms) and 1.7 min (56 atoms) on 16 vCPUs (AMD EPYC).", "r²SCAN single point (28 atoms, 24 k-points, cell with vacuum): 29 s on 4 vCPUs (AMD EPYC).", "r²SCAN single point with band energies (56 atoms, 160 k-points, bands at 37 k-points, cell with vacuum): 2.3 min on 16 vCPUs (AMD EPYC).", "Together these used 103 vCPU-hours.", "These runs were for 5 cuts of its faces together."]}}